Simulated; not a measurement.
{"formula": "Sc4PtGa12", "space_group": "Im-3m", "property": "orbital make-up of the electronic states", "method": {"name": "r²SCAN, with Löwdin's projections of the states", "program": "our DFT code", "known_error": "In our tests on 61 crystals, our DFT code and VASP agreed within 0.05 eV on a centre and 1 point on a share nine times in ten, but another choice of orbitals often changes a share by 10 to 60% of itself, and typically moves a centre by 0.1 eV, or by 0.3 for an early metal's d and 0.7 for a metal's p."}, "notes": ["Our DFT code projects the states on free atoms' orbitals, made orthogonal by Löwdin's method, and our own script averages over energy, so counts and shares are approximate.", "A shell's centre is the mean energy of the middle 80% of its filled states, over all its element's atoms, and its marks are the means around their 10% and 90% points. Its count includes its share of the bonds, so a formally empty shell has one too.", "Energies are from the Fermi level, and states are counted down to −12 eV, or −17 for Sc 3d, Ga 4s and Ga 4p. A shell may have gaps between its marks, so its centre is a mean and needn't be a level. Weight in a distant band can pull a mark far out, and the centre too.", "Densities of states are of both spins, and are converged to about 5%, except beside narrow peaks and in dips. Those at the Fermi level are averaged over about 0.1 eV, so beside a steep edge they take in its tail.", "The rest of the states lies in shells that aren't named, such as most elements' outer s, or in no orbital, as between the atoms. Most metals' empty p shells aren't projected on, so their neighbours' counts and shares take in part of that weight.", "The d shell of Sc is wide enough to take in part of the neighbours' states, so its weight in the filled states and at the Fermi level can be too high.", "These states are calculated without spin–orbit coupling, which would split Pt 5d."], "structure": {"cell": {"a": 8.334}, "sites": [["Sc", "8c", 0.25, 0.25, 0.25], ["Pt", "2a", 0, 0, 0], ["Ga", "12d", 0.25, 0, 0.5], ["Ga", "12e", 0.2975, 0, 0]], "relaxed_in": "r²SCAN", "starting_structure": "a calculated one from the Alexandria database"}, "values": {"filled_shells": {"Sc 3d": {"electrons_per_atom": 2.0, "centre_eV": -2.26, "lower_mark_eV": -6.4, "upper_mark_eV": -0.5}, "Pt 5d": {"electrons_per_atom": 8.9, "centre_eV": -4.47, "lower_mark_eV": -6.2, "upper_mark_eV": -2.5}, "Ga 4s": {"electrons_per_atom": 1.1, "centre_eV": -6.74, "lower_mark_eV": -10.6, "upper_mark_eV": -2.1}, "Ga 4p": {"electrons_per_atom": 2.2, "centre_eV": -3.98, "lower_mark_eV": -8.9, "upper_mark_eV": -1.0}}, "states_at_the_fermi_level_per_eV_per_atom": 0.19, "mean_states_per_eV_per_atom_in_ranges_from_the_fermi_level": {"−1.5 to 0 eV": 0.36, "−0.3 to 0 eV": 0.2, "0 to 0.3 eV": 0.28, "0 to 1.5 eV": 0.39}, "shares_at_the_fermi_level_percent": {"Ga 4p": 41, "Sc 3d": 40, "Ga 4s": 13, "Pt 5d": 2, "the rest": 4}, "states_at_the_fermi_level_per_eV_per_atom_of_its_element": {"Sc 3d": 0.33, "Pt 5d": 0.066, "Ga 4s": 0.037, "Ga 4p": 0.11}}, "ground_state": {"method": "r²SCAN", "program": "our DFT code", "energy_above_hull_meV_per_atom": 14, "magnetic_order": "none"}, "notes_on_the_results": {"notes": ["Within 1.5 eV of the Fermi level the density of states, per eV and atom and averaged over about 0.1 eV, is highest (0.75) at the upper end of that range. Within 1.5 eV of the Fermi level it is lowest (0.16) at −0.05 eV."]}, "run_times": {"this_property": ["Our DFT code, r²SCAN single point with density of states (17 atoms, 6×6×6 k-mesh, 11×11×11 k-mesh for the density of states): 19 s on 16 vCPUs (AMD EPYC)."]}}